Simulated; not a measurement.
{"formula": "La6RhSb2", "space_group": "P-62m", "property": "magnetic moments under pressure", "method": {"name": "r²SCAN+rVV10, from cells of slightly less and more volume with the shape and atoms relaxed, at 0 K", "program": "dft", "known_error": "In our tests of r²SCAN on three strongly magnetic metals, the net moment's fall with pressure was within 12% of the measured one in two of them, but three times too small in YFe₂, and in 29 crystals whose d ln m/d ln V was 1 or more, another meta-GGA found no magnetic order in half, and typically differed by a factor of two in the rest."}, "notes": ["The values leave out spin–orbit coupling.", "The remaining notes are on the crystal's structure and ground state.", "r²SCAN+rVV10 can give a metal moments that are too large, or that the real one lacks, and can choose the wrong order."], "caution": "The crystal's structure or ground state is in some doubt; see the notes after the results.", "values": {"log_moment_slope_with_log_volume": 3.84, "hydrostatic_bulk_modulus_GPa": 48.8}, "structure": {"cell": {"a": 8.734, "c": 4.211}, "sites": [["La", "3f", 0.4131, 0, 0], ["La", "3g", 0.7613, 0, 0.5], ["Rh", "1a", 0, 0, 0], ["Sb", "2d", "1/3", "2/3", 0.5]], "relaxed_in": "r²SCAN+rVV10", "starting_structure": "a calculated one from the Alexandria database"}, "ground_state": {"method": "r²SCAN+rVV10", "program": "dft", "energy_above_hull_meV_per_atom": 42, "magnetic_order": "ferromagnetic", "kind_of_order_is_decided_in_this_method": false}, "notes_on_the_results": {"notes": ["With 2% less and more volume (steps of 0.02 in ln V), and the shape and atoms relaxed, in the same magnetic order, the pressure changes by +1.01 and −0.94 GPa, which is a bulk modulus of 48.8 GPa. Each 1% of volume changes a by 0.30% and c by 0.39%.", "The integral of the spin density's size, which is 0.33 μB per atom, changes by −8.20% when squeezed and by +7.15% when stretched, so d ln m/d ln V is 3.84. The net moment changes by −0.104 and +0.076 μB per formula unit.", "The remaining notes are on the crystal's structure and ground state.", "The magnetic order is undecided, since the runs disagree on how the lowest states rank.", "In its magnetic order, a distortion strains the crystal by up to 0.5% and shifts atoms by up to 0.06 Å, which is averaged out in the structure that is given."]}, "run_times": {"this_property": ["r²SCAN+rVV10 relaxation in a fixed cell, 6 runs (9 atoms, 360 k-points, spin-polarised): from 1.8 min to 4.3 min (both of those: 4 steps) on 16 vCPUs, summing to 19 min."]}}